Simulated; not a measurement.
{"formula": "CsBiCuF6", "space_group": "P1", "property": "effective masses", "method": {"name": "r²SCAN without spin–orbit coupling or phonons, as the bare bands' conductivity masses, averaged over each edge's carriers at 300 K", "program": "The DFT code and BoltzTraP2 26.3.1"}, "notes": ["A carrier's mass is the harmonic mean over directions.", "The distance to the next band is the least at one k-point, among the states within 0.1 eV of the edge.", "A density-of-states mass is that of one band with both spins which would hold as many carriers.", "Spin–orbit coupling on its heavy atoms can change the masses markedly.", "The moments are held in their order, which a real crystal may have lost at 300 K. Another order, even of nearly the same energy, can halve or double a heavy mass.", "Values are capped at 50 mₑ. A heavier mass is only rough, and the interpolation's noise can make it far too light.", "Coordinates of k are in the reciprocal axes of the conventional cell.", "The remaining notes are on the crystal's structure and ground state.", "r²SCAN can choose the wrong magnetic order, or give one to a crystal that really has none."], "caution": "Some of these results are doubtful; see the notes after them.", "values": {"electron_mass_mₑ": 14, "electron_masses_by_direction_mₑ": {"at 10° from [110]": 6.8, "at 10° from [1−10]": 17, "at 9° from the normal to the ab plane": "over 50"}, "electron_density_of_states_mass_mₑ": 7.1, "effective_density_of_conduction_states_at_300_K_per_cm3": 4.8e+20, "conduction_bottom_at": "zone-boundary point k = (0.5, 0, 0.5)", "distance_to_the_next_conduction_band_of_its_spin_eV": 2.45, "distance_to_the_conduction_bottom_of_the_other_spin_eV": 2.51, "hole_mass_mₑ": "over 50", "hole_masses_by_direction_mₑ": {"at 15° from the normal to the ac plane": 32, "at 15° from a": "over 50", "at 3° from the normal to the ab plane": "over 50"}, "hole_density_of_states_mass_mₑ": 18, "effective_density_of_valence_states_at_300_K_per_cm3": 2e+21, "valence_top_at": "Γ", "distance_to_the_next_valence_band_of_its_spin_eV": 0.49, "distance_to_the_valence_top_of_the_other_spin_eV": 0.51}, "structure": {"cell": {"a": 5.459, "b": 5.782, "c": 6.037, "alpha": 89.7, "beta": 88.34, "gamma": 67.25}, "sites": [["Cs", "1a", 0, 0, 0], ["Bi", "1a", 0.6805, 0.6542, 0.4933], ["Cu", "1a", 0.3169, 0.3007, 0.4381], ["F", "1a", 0.0328, 0.2546, 0.5879], ["F", "1a", 0.0504, 0.5137, 0.2445], ["F", "1a", 0.3026, 0.66, 0.6207], ["F", "1a", 0.5108, 0.8926, 0.2258], ["F", "1a", 0.5648, 0.0693, 0.6289], ["F", "1a", 0.5884, 0.3859, 0.2883]], "relaxed_in": "r²SCAN", "starting_structure": "a calculated one from the Alexandria database"}, "ground_state": {"method": "r²SCAN", "program": "dft", "energy_above_hull_meV_per_atom": 64, "magnetic_order": "ferromagnetic", "kind_of_order_is_decided_in_this_method": false}, "notes_on_the_results": {"notes": ["Electrons, whose edge lies at the zone-boundary point k = (0.5, 0, 0.5): 6.81 mₑ at 10° from [110], 17.0 at 10° from [1−10] and 62 at 9° from the normal to the ab plane, with a harmonic mean of 13.5. Their density-of-states mass, that of one band with both spins which would hold as many carriers as all their valleys do, is 7.12 mₑ. At the edge's own wavevector, the next band of its spin lies 3.03 eV higher. Among the states within 0.1 eV of the edge, that vertical distance falls to about 2.45 eV. The other spin's edge lies about 2.51 eV higher.", "Holes, whose edge lies at Γ: 31.7 mₑ at 15° from the normal to the ac plane, 120 at 15° from a and 610 at 3° from the normal to the ab plane, with a harmonic mean of 73. Their density-of-states mass, that of one band with both spins which would hold as many carriers as all their valleys do, is 18.4 mₑ. At the edge's own wavevector, the next band of its spin lies 0.67 eV lower. Among the states within 0.1 eV of the edge, that vertical distance falls to about 0.49 eV. The other spin's edge lies about 0.51 eV lower.", "HSE06 puts the valence top at zone-boundary point k = (0.5, 0.5, 0.5), so the holes' masses may differ from these.", "The gap of these bands, 1.91 eV, is well under HSE06's, 4.91, but HSE06 can overstate the gaps of such compounds, so either may be the nearer.", "The remaining notes are on the crystal's structure and ground state.", "The crystal's relaxation moved far from the starting structure.", "The magnetic order is undecided, since the lowest states are too close to rank with confidence.", "The gap depends on the order: in r²SCAN and on the same k-points, another state, with opposed spins and no net moment, has a gap that is 0.09 eV wider.", "Without a U, the gap in r²SCAN of a compound with moments on an open d shell can be several times too narrow."], "on_the_method": {"known_error": "We have no test on magnets or on bands as narrow as its electrons' and holes', whose masses depend strongly on the functional, and whose real carriers often hop as small polarons."}}, "run_times": {"this_property": ["r²SCAN single point with band energies, 4 runs (9 atoms, 216 k-points, spin-polarised): from 15 s (bands at 170 k-points) to 58 s (bands at 320 k-points) on 16 vCPUs, summing to 2.9 min.", "BoltzTraP2, band interpolation and Boltzmann transport (9 atoms, 2 bands, 257 irreducible k-points): 5 s on 4 vCPUs (Intel Xeon).", "Together these used 47 vCPU-minutes."]}}